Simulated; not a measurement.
{"formula": "LiCa3OsO6", "space_group": "R-3c", "property": "relaxed structure and ground state", "method": {"name": "r²SCANh", "program": "dft", "in_general": "The crystal is relaxed with density functional theory in a plane-wave PAW code, using r²SCANh, a hybrid of r²SCAN with a tenth of exact exchange, with spin. DFT starts from a learned potential's guess (PET-MAD or PET-OMat) where that lies near the starting structure, and from the starting structure too where the guess goes far. A few collinear magnetic orders are tried wherever a moment survives, and the relaxation keeps the starting symmetry unless such an order lowers it. All this is at 0 K, for perfectly ordered crystals, without zero-point energy, spin–orbit coupling, a Hubbard U or long-range dispersion forces. Here r²SCAN relaxes each crystal first and searches its magnetic orders. r²SCANh then relaxes it again on a coarser k-mesh, and its energy is corrected to the usual mesh by the change that r²SCAN shows between the two. That leaves an error of about 2 meV per atom in an insulator, and up to 20 in a metal. Where both functionals give a crystal no moments and a gap of over 0.15 eV, and r²SCAN shows that the coarser mesh displaces its structure, that is corrected in the same way."}, "values": {"volume_Å3_per_atom": 12.0, "density_g_per_cm3": 5.2, "formation_energy_eV_per_atom": -2.525, "band_gap_eV": 2.46, "least_direct_gap_eV": 2.46, "magnetic_order": "antiferromagnetic", "net_spin_moment_μB_per_formula_unit": 0.0, "largest_atomic_spin_moment_μB": 1.36}, "structure": {"cell": {"a": 9.237, "c": 10.718}, "sites": [["Li", "6a", 0, 0, 0.25], ["Ca", "18e", 0.3541, 0, 0.25], ["Os", "6b", 0, 0, 0], ["O", "36f", 0.0284, 0.1842, 0.3938]], "relaxed_in": "r²SCANh", "starting_structure": "a measured one from the Crystallography Open Database", "before_relaxation": {"space_group": "R-3c", "cell": {"a": 9.274, "c": 10.78}, "sites": [["Li", "6a", 0, 0, 0.25], ["Ca", "18e", 0.3543, 0, 0.25], ["Os", "6b", 0, 0, 0], ["O", "36f", 0.0277, 0.1835, 0.3943]]}}, "measured": ["Measured at 290 K: a = 9.274 Å and c = 10.780 Å (Shi et al., Journal of the American Chemical Society, 2010; COD 4102563). The relaxed volume is 1.4% smaller. In the measured cell, the relaxed fractional coordinates put every atom within 0.01 Å of its measured place."], "notes_on_the_results": {"notes": ["Relaxed LiCa₃OsO₆: space group R-3c, 22 atoms in the primitive cell, 12.00 Å³ per atom, 5.20 g/cm³", "Neighbours: Li has 6 O at 2.21 Å [distorted LiO₆ trigonal prism]. Ca has 8 O at 2.31 to 2.74 Å. Os has 6 O at 1.95 Å [OsO₆ octahedron]. O has 1 Os at 1.95 Å, 1 Li at 2.21 Å and 4 Ca at 2.31 to 2.74 Å. The shortest Li–Os distance is 2.68 Å, Ca–Os 3.12 Å, Li–Ca 3.27 Å and Ca–Ca 3.48 Å.", "Formation energy: −2.525 eV per atom, from bcc Li (space group Im-3m), fcc Ca (space group Fm-3m), hcp Os (space group P6_3/mmc) and O₂ molecules.", "Magnetism: antiferromagnetic, with no net moment. Spins are opposed in all of the Os–Os pairs at 5.36 Å and in all at 5.62 Å. The spins form alternating (101) layers, 3.2 Å apart. The moments within atomic spheres, whose radii are about 0.4 of each atom's shortest bond and so grow with it, are Os ±1.36, O ±0.11 μB. r²SCAN searched the magnetic orders from seven collinear starts, and its best with opposed spins was then relaxed in r²SCANh, as were parallel spins. In r²SCANh it lies 35 meV per Os below them. In r²SCAN itself, the best order with opposed spins lies 50 meV per Os below parallel spins.", "r²SCAN had relaxed the crystal to 12.08 Å³ per atom.", "Band gap (r²SCANh): 2.46 eV, direct, at the zone-boundary point k = (0.5, 0, 0.5). On this structure r²SCAN's gap is 1.46 eV, and direct. Here k is in the reciprocal axes of the conventional cell."]}, "run_times": {"this_calculation": ["The learned potential PET-MAD, first guess at the structure, which DFT may not use (22 atoms): 15 s on 4 vCPUs (Intel Xeon).", "r²SCAN single point, 10 runs: from 5 s (22 atoms, 54 k-points, light settings) to 65 s (44 atoms, 32 k-points, spin-polarised, light settings) on 4 vCPUs, summing to 3.1 min.", "r²SCAN single point, 6 runs (spin-polarised): from 9 s (44 atoms, 3×3×3 k-mesh, light settings) to 24 s (22 atoms, 175 k-points) on 16 vCPUs, summing to 92 s.", "r²SCAN relaxation (22 atoms, 108 k-points, spin-polarised, 6 steps): 13 s on 16 vCPUs (AMD EPYC).", "r²SCANh single point, 3 runs (22 atoms, spin-polarised): from 22 s (3×3×3 k-mesh) to 38 s (32 k-points) on 16 vCPUs, summing to 98 s.", "PBEsol+U single point, 2 runs (22 atoms, 3×3×3 k-mesh, spin-polarised): 6 to 12 s each on 4 vCPUs (Intel Xeon).", "r²SCANh single point, 2 runs (22 atoms, 3×3×3 k-mesh, spin-polarised): 56 s to 1.9 min each on 16 vCPUs.", "r²SCANh relaxation, 2 runs (22 atoms, 3×3×3 k-mesh, spin-polarised, 5 steps): 85 s to 2.4 min each on 16 vCPUs (Intel Xeon).", "r²SCAN single point with band energies, 2 runs (22 atoms, 175 k-points, spin-polarised): 18 s (bands at 14 k-points) and 23 s (bands at 47 k-points) on 16 vCPUs (Intel Xeon).", "Together these used 3.1 vCPU-hours."]}}